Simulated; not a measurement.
{"formula": "ZrTi2Co3", "space_group": "P4/mmm", "property": "magnetic ground state among collinear orders", "method": {"name": "r²SCAN", "program": "dft", "known_error": "On metals of V to Ni other than oxides and halides in our tests, it told rightly whether a magnet has a net moment or is an antiferromagnet in 82 of 96, made strong magnets' net moments 14% too large on average, and gave moments to 13 of 22 that have no magnetic order. Its competing phases and elements may have used any of our builds. Put on one zero, their energies agreed within 0.13 meV per atom in nine of ten, but about one magnetic run in fifty ended in another state."}, "notes": ["The moments are spins alone, and a site's is that within a sphere whose radius is about 0.4 of its atom's shortest bond.", "A label such as Co1 counts that element's sites, in the structure's order.", "The polarisation is averaged over about 0.1 eV.", "Moments that are too large can reverse the polarisation's sign, as they do in iron.", "r²SCAN puts the magnetic metals Cr, Fe and Co too low in energy beside many of their compounds, so one that has been made can seem unstable, most of all where that element is among its competing phases.", "In our tests r²SCAN made most magnetic metals' net moments too large, a few by over half. A weak moment can be several times too large, and even a large one may not be real."], "caution": "Some of these results are doubtful; see the notes after them.", "values": {"magnetic_order": "ferromagnetic", "kind_of_order_is_decided_in_this_method": true, "net_moment_μB_per_formula_unit": 2.83, "magnetisation_T": 0.38, "site_moments_μB": {"Zr": -0.04, "Ti": -0.32, "Co1": 1.37, "Co2": 1.43}, "spin_polarisation_at_fermi_level_percent": 62, "list_of_orders": [{"order": "parallel spins", "energy_meV_per_magnetic_atom": 0}, {"order": "spins opposed in half of the Co1–Co2 pairs at 2.88 Å, none of the Co1–Co1 pairs at 3.05 Å and half of the Co2–Co2 pairs at 3.51 Å", "energy_meV_per_magnetic_atom": 18.2}, {"order": "spins opposed in none of the Co1–Co2 pairs at 2.88 Å, none of the Co1–Co1 pairs at 3.05 Å and all of the Co2–Co2 pairs at 3.51 Å", "energy_meV_per_magnetic_atom": 27}, {"order": "spins opposed in all of the Co1–Co2 pairs at 2.88 Å, none of the Co1–Co1 pairs at 3.05 Å and none of the Co2–Co2 pairs at 3.51 Å", "energy_meV_per_magnetic_atom": 31}]}, "structure": {"cell": {"a": 3.047, "c": 9.266}, "sites": [["Zr", "1a", 0, 0, 0], ["Ti", "2g", 0, 0, 0.3403], ["Co", "1d", 0.5, 0.5, 0.5], ["Co", "2h", 0.5, 0.5, 0.1892]], "relaxed_in": "r²SCAN", "starting_structure": "a calculated one from the Alexandria database"}, "ground_state": {"method": "r²SCAN", "program": "dft", "energy_above_hull_meV_per_atom": 24}, "notes_on_the_results": {"notes": ["By their coarse meshes of k-points, the list's energies can be several meV off.", "The opposed moments on Ti are too small to count in the order's name, and over 0.5 μB they would make it ferrimagnetic.", "This is the lowest state found from 15 collinear starts. The list's distances and energies, per Co, are from rougher runs with fewer k-points, on the structure relaxed from parallel spins. With the two compared states relaxed and with the full k-points, the best other state of short period (spins opposed in none of the Co1–Co2 pairs at 2.88 Å, none of Co1–Co1 at 3.05 Å and all of Co2–Co2 at 3.51 Å) lies 14.0 meV per Co higher. An order that turns over less often, as with two layers up and two down, or unevenly, as with one spin in four, lies closer to parallel spins, at +8.6 meV per Co with the full k-points, but isn't counted as the best other state. The list leaves out further states, from +62 up.", "The best other state, which lay at +27 meV per Co in the rougher runs, has relaxed into a structure that differs from the ground state's by a strain of up to 2.6% and shifts of up to 0.05 Å. A start with parallel spins that is relaxed from there reaches no clearly lower form."]}}